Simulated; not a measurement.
{"step": "Si2H6* → 2 SiH3*", "covered_by": "CH2CHCH2*, 4 in the cell, or 3.4 a nm²", "face": "CoSi(100)", "about": "Part of a network of reactions for the thermal atomic layer deposition of CoSi on itself. The slab was cut from the crystal at rev-vdW-DF2's lattice (a = 4.419 Å), and is 7.5 Å thick, with its lowest 50% of atoms held and Co and Si outermost. In rev-vdW-DF2 it had the lowest surface energy, by only 1 to 3%, of 29 endings of 6 low-index faces that aren't polar, each in its smallest cell, at chemical potentials midway between those of the film's equilibria with its two neighbouring solids. In rev-vdW-DF2's tests of this slab with Cl, CO and an adatom, a finer k-mesh than the energies' moved an energy of adsorption by up to 0.008 eV (0.5%), a wider cell (where the site was the same) by 0.005 eV (0.3%), and more held layers by 0.01 eV (0.7%), where the percentages are of those energies' mean size. The clean slab has no moment in rev-vdW-DF2, but r²SCAN+rVV10 has a magnetic state that is 20 meV an atom lower, which isn't used.", "method": "Plane-wave PAW DFT in our DFT code. rev-vdW-DF2 made the structures and vibrations, from starts that learned potentials proposed, and r²SCAN+rVV10, optB88-vdW and RPBE are single points on those structures. optB88-vdW is close kin to rev-vdW-DF2, so their agreement shows little. RPBE has no dispersion, so it binds large fragments too weakly, to the slab and to each other. A star marks what is adsorbed. Energies are electronic, with no zero-point energy unless they say so. PET-MAD ran with D3 dispersion. The slab is Co48Si48, with its lowest 48 atoms held, in a cell of 1.17 nm² by 25 Å, with a dipole correction. Its k-mesh is 2×2 shifted for structures and 3×3 for energies, which are extrapolated from a Gaussian smearing of 0.2 eV. Each energy had a search for lower electronic states. rev-vdW-DF2's also tested for a magnet, and the other methods have spin only where it found one. In a bond or a structure the slab's atoms are marked (s) and the layer's (l), and z is from the slab's highest atom under the layer alone. Atoms count as bonded within 1.22 times the sum of their covalent radii plus 0.1 Å, and hollows of different stacking aren't told apart. Wavenumbers are with the slab held still, so by the reduced mass the stretch of a bond to one of its atoms is too low, by up to about half where that atom is much the lighter. The layer is held still too, so the stretch of a heavy atom's bond to one of its light atoms can be several times too low. The layer's copies are spectators, and whatever the equation names is added to them. Every structure has that same count, which stay whole on the slab but are arranged anew, and its energy is taken against the layer alone, as its own search arranged it, which needn't be the lowest way. What is added can squeeze the spectators into the rest of a small cell, which can cost more than on a wide face at this coverage. Only a metal atom that is added, bare or in a complex, may bond to spectators, and not if one of its ligands is their like. Any other bond to one counts as another species, and so as another step. Whether such a layer would form, or last at a process's temperature, isn't tested here. Each reactant and product is at its lowest found, in a cell of its own with the whole layer. But Si2H6* was sought by landing the free molecule, so a lower form may lie behind a barrier. A path may pass through such a form, and the values still count from the given one.", "the_layer_alone_in_rev-vdW-DF2": {"copies_by_their_bonds": {"C to 1 Co (×2); C to 1 Si": 4}}, "search": "The learned potential PET-MAD began 18 scans and 40 guesses with the bonds half made, tried tops in 64 further arrangements of the spectators, and refined the lowest. DFT tried 2 of its lowest paths, and a lower one may exist. Moves between sites, of the spectators too, are taken to be faster than the step.", "known_errors": ["Against 15 barriers of small molecules on Ru, Rh, Ir and NiAl, derived from measurements (three are those of functionals that match molecular beams, one of them RPBE), the mean absolute error was 0.41 eV (46% of the mean size) in rev-vdW-DF2, 0.50 (55%) in r²SCAN+rVV10, 0.35 (39%) in optB88-vdW and 0.16 (18%) in RPBE. On average rev-vdW-DF2 put the 7 from the gas 0.56 eV (77%) too low, the 5 splittings on the surface 0.29 eV (31%) too low and the 3 recombinations 0.28 eV (22%) too high. In rev-vdW-DF2, 29 differences between them of over 0.2 eV (0.87 on average) were 58% off, and 86% had the right sign. So rev-vdW-DF2 missed our pass mark (0.2 eV and 25%, with differences under 50% off and 85% right in sign). RPBE met it. Trends between faces are barely tested. No measured case had a halogen, a precursor or a large ligand, or was on Mo or a silicide.", "That check is of clean faces. Among spectators only two values were checked, water's binding among O on Ru and CO's barrier to burning among O on Rh (with 0.44 of a layer, against the measured 0.5), and the mean absolute error was 0.18 eV (20% of the mean size) in rev-vdW-DF2, 0.33 (37%) in r²SCAN+rVV10, 0.18 (21%) in optB88-vdW and 0.27 (30%) in RPBE. These are too few for a pass.", "A lower arrangement may exist. A fragment that is no step's reactant has seldom had such a start.", "Of 161 random states and tops on covered faces, a search twice as long from another seed found one lower by over 0.1 eV for 29 (18%), by 1.12 eV at most, and only a higher one for 25. It found one for 1 of the 2 that had none.", "In 14 random cases with no spin in the narrower cells, VASP's r²SCAN+rVV10 gave the saddles' heights over their two ends within 0.008 eV of this program's on average (1.0% of their mean size), and 0.04 eV at worst."], "outcome": "On the lowest proposed path DFT couldn't converge this step's saddle, so the barrier is only an estimate, which may be too high or too low. The top is no stationary point: DFT relaxed it with its reacting coordinates held where PET-MAD's path was highest, and with springs on any other bond within the adsorbate that was about to part. ", "top_above_the_reactants_eV": {"clean": {"rev-vdW-DF2": 0.52, "r²SCAN+rVV10": 0.61, "optB88-vdW": 0.49, "RPBE": 0.61}}, "top_above_the_free_molecule_eV": {"clean": {"rev-vdW-DF2": -1.74, "r²SCAN+rVV10": -2.06, "optB88-vdW": -1.56, "RPBE": -0.72}}, "top_above_the_products_eV": {"clean": {"rev-vdW-DF2": 0.78, "r²SCAN+rVV10": 0.96, "optB88-vdW": 0.62, "RPBE": 0.71}}, "reaction_energy_eV": {"covered": {"rev-vdW-DF2": -0.09, "r²SCAN+rVV10": -0.19, "optB88-vdW": 0.04, "RPBE": 0.11, "range": "0.30 eV, 279% of their mean size (0.23 eV without RPBE)", "signs": "differ"}, "clean": {"rev-vdW-DF2": -0.26, "r²SCAN+rVV10": -0.35, "optB88-vdW": -0.13, "RPBE": -0.09}}, "entrance": "PET-MAD pressed the molecule through the layer onto the slab and lifted it off in several ways, and DFT relaxed only the highest point of the lowest one or two, with the height of its centre held and springs that keep its bonds from stretching far, which can raise it. A point whose layer then moved by over 0.8 Å is passed over, so the easiest way in may be lower. It lay 4.1 Å from the slab, and at -0.27 eV against the free molecule in rev-vdW-DF2. So no clear barrier over the gas was seen, but the potential may hide one further in.", "in_rev-vdW-DF2": {"apart": {"Si2H6*": "Si to 1 Co and 1 Si (×2); H to 1 Co (×2)", "SiH3*": "Si to 2 Co and 1 Si; H to 1 Co"}, "at_the_top": {"bonds_to_the_slab_Å": {"Si1–Co(s)": [2.3], "Si1–Si(s)": [2.36], "H4–Co(s)": [1.55], "Si5–Co(s)": [2.16], "H8–Co(s)": [1.59]}, "own_bonds_Å": {"Si1–H2": 1.49, "Si1–H3": 1.49, "Si1–H4": 1.69, "Si5–H6": 1.49, "Si5–H7": 1.51, "Si5–H8": 1.66}, "bader_charge_e": 0.03, "bader_charges_e": {"Si1": 1.65, "H2": -0.64, "H3": -0.65, "H4": -0.47, "Si5": 1.88, "H6": -0.65, "H7": -0.66, "H8": -0.44}, "work_function_eV": {"the_layer_alone": 4.07, "with_it": 4.23}, "wavenumbers_cm-1": "182i 138 178 206 287 304 321 440 478 508 543 594 633 691 957 982 1138 1172 1653 1725 2058 2138 2165 2167", "to_the_nearest_spectators_Å": ["H2–H(l) 1.83", "H8–H(l) 2.12", "Si5–H(l) 2.62"]}}, "doubts": ["Some of these results are doubtful; see the notes after them."], "notes_on_the_results": {"doubts": ["In rev-vdW-DF2 1 of 7 starts of Si2H6* didn't stay as they were. The lowest of those became SiH3SiH2* + H*, 0.07 eV above the given state, which may be short-lived.", "On PET-MAD 12 of 56 starts of Si2H6* broke up, so it may split where it reaches the slab, as most of those starts put it in a ready hole in the layer. Its state is only the lowest that stayed whole.", "In rev-vdW-DF2 1 of 3 starts of Si2H6* on the clean face didn't stay as they were. The lowest of those became SiH3SiH2* + H*, 0.05 eV above the given state, which may be short-lived.", "On PET-MAD 16 of 40 starts of Si2H6* on the clean face broke up, so it may split as it lands. Its state is only the lowest that stayed whole."]}, "run_times": ["a search for a fragment's layers with the learned potential PET-MAD (176 atoms): 5,891 s on 16 vCPUs (AMD EPYC).", "anneals by molecular dynamics, and relaxations with a learned potential, and not DFT (128 atoms): 136 s on one shared H100.", "relaxations with a learned potential, and not DFT (128 atoms): 2 s on one shared H100.", "rev-vdW-DF2 relaxation of a slab in our DFT code, 5 runs (128 atoms): 123 to 301 s each on 16 vCPUs (AMD EPYC).", "rev-vdW-DF2 single point on a slab in our DFT code, with a search for lower electronic states, 4 runs (128 to 136 atoms): 40 to 891 s each on 16 vCPUs (AMD EPYC, Intel Xeon).", "a search for a fragment's poses with the learned potential PET-MAD (104 atoms): 581 s on 16 vCPUs (AMD EPYC).", "a search for a step's saddles with the learned potential PET-MAD, 2 runs (104 to 136 atoms): 1,482 to 3,350 s each on 16 vCPUs (AMD EPYC).", "a search for a fragment's poses among spectators with the learned potential PET-MAD (136 atoms): 1,014 s on 16 vCPUs (AMD EPYC).", "rev-vdW-DF2 search for a saddle and its ends in our DFT code, with the learned potential PET-MAD choosing the steps (136 atoms): 3,945 s on 16 vCPUs (Intel Xeon).", "r²SCAN+rVV10 single point on a slab in our DFT code, with a search for lower electronic states, 2 runs (128 to 136 atoms): 144 to 271 s each on 16 vCPUs (AMD EPYC, Intel Xeon).", "optB88-vdW single point on a slab in our DFT code, with a search for lower electronic states, 2 runs (128 to 136 atoms): 144 to 211 s each on 16 vCPUs (Intel Xeon).", "RPBE single point on a slab in our DFT code, with a search for lower electronic states, 2 runs (128 to 136 atoms): 55 to 66 s each on 16 vCPUs (AMD EPYC, Intel Xeon).", "rev-vdW-DF2 force constants of an adsorbate by finite differences in our DFT code, 2 runs (136 atoms): 336 to 392 s each on 16 vCPUs (AMD EPYC)."]}